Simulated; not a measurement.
{"formula": "Na2SrCeF8", "space_group": "I-4m2", "property": "refractive index and optical absorption", "method": {"name": "r²SCAN by independent particles, moved to HSE06's gap, without excitons, local fields, phonons or spin–orbit coupling", "program": "dft", "known_error": "In our tests on 54 crystals with direct gaps over 1.2 eV, it missed the refractive index measured below the gap by 3% on average, while Abbe numbers were about a quarter too high, and absorption near the edge was often only half the measured."}, "notes": ["r²SCAN misplaces the f levels of Ce, so the transitions from or to them are unreliable.", "The onsets share the error of HSE06's gap. In our three tests on gaps that end in an empty f level, HSE06 without spin–orbit coupling lay 0 to 1.1 eV above the measured optical gap.", "The remaining notes are on the crystal's structure and ground state.", "The gap of a halide in r²SCAN is typically 25 to 35% too narrow, by our tests."], "caution": "Some of these results are doubtful; see the notes after them.", "structure": {"cell": {"a": 5.54, "c": 11.161}, "sites": [["Na", "2a", 0, 0, 0], ["Na", "2c", 0, 0.5, 0.25], ["Sr", "2b", 0, 0, 0.5], ["Ce", "2d", 0, 0.5, 0.75], ["F", "16j", 0.2354, 0.2615, 0.868]], "relaxed_in": "r²SCAN", "starting_structure": "a calculated one from the Alexandria database"}, "values": {"refractive_index_at_long_wavelengths": 1.53, "electronic_permittivity": 2.34, "refractive_index_at_589_nm": 1.55, "birefringence_at_long_wavelengths": 0.006, "birefringence_at_589_nm": 0.007, "abbe_number": 35, "onset_of_direct_absorption_at_1_per_μm_eV": 4.85, "onset_above_band_gap_eV": 0.12, "onset_of_direct_absorption_at_10_per_μm_eV": 5.02, "direct_absorption_at_589_nm_per_μm": 0, "efficiency_of_an_ideal_solar_cell_0.5_μm_thick_by_direct_absorption_percent": 0.0}, "ground_state": {"method": "r²SCAN", "program": "dft", "energy_above_hull_meV_per_atom": 0, "magnetic_order": "none"}, "notes_on_the_results": {"notes": ["Every transition is moved up by 1.73 eV, which makes the least direct gap 4.76 eV, as in HSE06. The band gap in HSE06 is 4.74 eV, and without phonons nothing is absorbed between the two.", "The transition across r²SCAN's least direct gap, at Γ, is forbidden or nearly so: its Kane energy 2|p|²/m is under 0.01 eV. No transition at that point up to 3.0 eV higher has a mean Kane energy of 1 eV.", "The polarisations' onsets lie close together: their spread, from where one reaches 1 per μm to where all do, is 0.03 eV.", "Up to 12 eV, the mean ε₂, smoothed by 0.1 eV, has peaks of 2.0 at 5.4 eV and 1.3 at 7.3 eV.", "Spin–orbit coupling, which is left out, narrows the least direct gap by 0.15 eV, and may move the onsets by as much."]}, "run_times": {"this_property": ["HSE06 single point with band energies (12 atoms, 32 k-points, bands at 2 k-points): 38 s on 16 vCPUs (Intel Xeon).", "r²SCAN single point with independent-particle optics (12 atoms, 5×5×5 k-mesh, 102 bands, k·p interpolation between the k-points): 57 s on 4 vCPUs (Intel Xeon).", "r²SCAN single point with independent-particle optics (12 atoms, 5×5×5 k-mesh, 1 k-point for the optics, 37 empty bands): 25 s on 4 vCPUs (Intel Xeon).", "Together these used 16 vCPU-minutes."]}}